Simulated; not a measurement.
{"formula": "Y12Co6Pd", "space_group": "Im-3", "property": "magnetic ground state among collinear orders", "method": {"name": "r²SCAN", "program": "dft", "known_error": "On metals of V to Ni other than oxides and halides in our tests, it told rightly whether a magnet has a net moment or is an antiferromagnet in 82 of 96, made strong magnets' net moments 14% too large on average, and gave moments to 13 of 22 that have no magnetic order. Its competing phases and elements may have used any of our builds. Put on one zero, their energies agreed within 0.13 meV per atom in nine of ten, but about one magnetic run in fifty ended in another state."}, "notes": ["The moments are spins alone, and a site's is that within a sphere whose radius is about 0.4 of its atom's shortest bond.", "Moments that are too large can reverse the polarisation's sign, as they do in iron.", "r²SCAN puts the magnetic metals Cr, Fe and Co too low in energy beside many of their compounds, so one that has been made can seem unstable, most of all where that element is among its competing phases.", "In our tests r²SCAN made most magnetic metals' net moments too large, a few by over half. A weak moment can be several times too large, and even a large one may not be real."], "caution": "Some of these results are doubtful; see the notes after them.", "values": {"magnetic_order": "ferrimagnetic", "kind_of_order_is_decided_in_this_method": false, "net_moment_μB_per_formula_unit": 0.3, "magnetisation_T": 0.008, "site_moments_μB": {"Y": -0.12, "Co": 0.86, "Pd": -0.03}, "spin_polarisation_at_fermi_level_percent": -30, "list_of_orders": [{"order": "parallel spins on Co", "energy_meV_per_magnetic_atom": 0}, {"order": "spins opposed in 1/3 of the Co–Co pairs at 3.89 Å", "energy_meV_per_magnetic_atom": 4.8}, {"order": "spins opposed in 2/3 of the Co–Co pairs at 3.89 Å", "energy_meV_per_magnetic_atom": 10.0}, {"order": "spins opposed in all of the Co–Co pairs at 3.89 Å (0.6 μB on Co)", "energy_meV_per_magnetic_atom": 15.0}]}, "structure": {"cell": {"a": 9.632}, "sites": [["Y", "24g", 0, 0.1927, 0.2999], ["Co", "12e", 0.1119, 0, 0.5], ["Pd", "2a", 0, 0, 0]], "relaxed_in": "r²SCAN", "starting_structure": "a calculated one from the Alexandria database"}, "ground_state": {"method": "r²SCAN", "program": "dft", "energy_above_hull_meV_per_atom": 62}, "notes_on_the_results": {"notes": ["By their coarse meshes of k-points, the list's energies can be several meV off.", "The polarisation is averaged over about 0.1 eV, and is negative since it favours the minority spin.", "The magnetic order is undecided, since the lowest states are too close to rank with confidence. The values are for one of them. The sites' moments are largely cancelled by an opposed spin that is spread over the other atoms and between them.", "This is the lowest state found from ten collinear starts. The list's distances and energies, per Co, are from rougher runs with fewer k-points, on the structure relaxed from parallel spins. With the two compared states relaxed and with the full k-points, the best other state whose large spins aren't parallel lies 2.2 meV per Co higher. The list leaves out the state without moments, which lies at +23."]}}